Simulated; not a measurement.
{"formula": "MgF2", "space_group": "P4_2/mnm", "property": "an insulator's onset of absorption, refractive index and limiting solar efficiency", "method": {"name": "an absorption spectrum, starting from the crystal as relaxed in r²SCAN", "program": "dft", "settings": {"gap": "own", "wavelength": 589, "thickness": 500}, "run_in": "r²SCAN", "by_quantity": ["optical gap: r²SCAN with independent particles and r²SCAN's gap, where absorption reaches 1 per μm", "birefringence: r²SCAN with independent particles and r²SCAN's gap, at 589 nm; in size", "birefringence: r²SCAN with independent particles and r²SCAN's gap, at long wavelengths; in size", "electronic permittivity: r²SCAN with independent particles and r²SCAN's gap; a mean over directions", "refractive index: r²SCAN with independent particles and r²SCAN's gap, at 589 nm; a mean over directions", "refractive index: r²SCAN with independent particles and r²SCAN's gap, at long wavelengths; a mean over directions"], "in_general": "Direct transitions are summed as independent particles, usually on r²SCAN's bands, and all are moved by one shift, to the chosen method's least direct gap. Excitons, local fields, phonons and spin–orbit coupling are left out. Abbe numbers are typically a quarter too high, and absorption near the edge is often only half the measured. The DFT code gives the shifted dielectric function and the gap's transitions, from few k-points, since it interpolates by k·p theory. Our own scripts work out the absorption, indices, Kane energy and a film's limiting efficiency under NREL's ASTM G173 spectrum."}, "structure": {"cell": {"a": 4.622, "c": 3.047}, "sites": [["Mg", "2a", 0, 0, 0], ["F", "4f", 0.3029, 0.3029, 0]], "relaxed_in": "r²SCAN", "starting_structure": "a measured one from the Crystallography Open Database"}, "values": {"photon_energy_at_which_absorption_reaches_1_per_μm_in_eV": "8.4 (0.33 eV above the gap)", "height_of_the_onset_of_absorption_above_the_band_gap_in_eV": 0.33, "Kane_energy_of_the_transition_across_the_least_direct_gap_in_eV": 0.0, "spread_of_the_onset_of_absorption_between_polarisations_in_eV": 0.39, "absorption_coefficient_at_589_nm_in_per_μm": 0, "limiting_solar_efficiency_of_a_film_500_nm_thick_in_%": 0, "refractive_index_at_589_nm": 1.4, "refractive_index_at_589_nm_if_that_lies_below_the_direct_gap": 1.4, "long-wave_refractive_index_by_independent_particles": 1.4, "electronic_permittivity_by_independent_particles": 1.95, "birefringence_at_589_nm": 0.014, "birefringence_at_589_nm_if_that_lies_below_the_direct_gap": 0.014, "long-wave_birefringence_by_independent_particles": 0.014, "Abbe_number": 107.6}, "notes_on_the_results": {"notes": ["Optical spectrum by independent particles, in the DFT code with r²SCAN, without excitons, local fields, phonons or spin–orbit coupling. The least direct gap is the same as in r²SCAN, 8.07 eV. That is also its band gap.", "The transition across r²SCAN's least direct gap, at Γ, is forbidden or nearly so: its Kane energy 2|p|²/m is under 0.01 eV. The first one at that point whose mean Kane energy is 1 eV or more lies 0.32 eV higher.", "Averaged over polarisations, absorption reaches 1 per μm (10⁴ cm⁻¹) at 8.40 eV, which is 0.33 eV above the band gap of 8.07 eV, and 10 per μm at 8.99 eV. At 589 nm (2.10 eV) there is none. Direct absorption that is under 1 per μm, but can still matter in a thick piece, begins at the least direct gap of 8.07 eV.", "Some polarisation reaches 1 per μm at 8.39 eV, and at 8.77 eV all of them do, a spread of 0.39 eV. By axis, it is first reached at 8.39 eV across c and 8.77 eV along c.", "With the ions held, the mean permittivity is 1.95 in the static limit, for a long-wave index of 1.40 and a birefringence of 0.014. At 589 nm the mean refractive index is 1.40 (1.40 across c and 1.41 along c), with a birefringence of 0.014. The mean index rises by 0.0037 from 656 to 486 nm, for an Abbe number of 107.6.", "So wide a gap takes little sunlight: a film 500 nm thick would have a limiting efficiency of 0.0%."]}, "run_times": {"this_calculation": ["r²SCAN single point with independent-particle optics, 2 runs (6 atoms, 250 k-points): 3 s (1 k-point for the optics, 14 empty bands) and 20 s (20 empty bands) on 4 vCPUs (Intel Xeon)."]}}